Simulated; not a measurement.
{"formula": "Pd13Zn3", "space_group": "Amm2", "property": "plasma frequency and Fermi velocity", "method": {"name": "r²SCAN", "program": "The DFT code and BoltzTraP2 26.3.1", "known_error": "In our tests on 28 metals, its plasma frequencies missed the measured ones by 13% in the median and were mostly too high, most of all in the magnets Fe and FeSn, at 1.7 and 2.6 times the measured."}, "notes": ["BoltzTraP2 interpolated the bands from 7356 irreducible k-points. The sums over the Fermi surface are at 300 K, without spin–orbit coupling. The plasma frequency is Drude's, unscreened. All electrons are taken to have one mean free path λ, which isn't calculated. Correlations that make electrons heavier are left out."], "structure": {"cell": {"a": 7.817, "b": 7.59, "c": 7.884}, "sites": [["Pd", "2a", 0, 0, 0], ["Pd", "2a", 0, 0, 0.497], ["Pd", "2b", 0.5, 0, 0.0037], ["Pd", "4c", 0.2554, 0, 0.247], ["Pd", "4d", 0, 0.2455, 0.7483], ["Pd", "4e", 0.5, 0.2272, 0.7416], ["Pd", "8f", 0.2545, 0.2436, 0.4989], ["Zn", "2b", 0.5, 0, 0.4767], ["Zn", "4c", 0.2419, 0, 0.7565]], "relaxed_in": "r²SCAN", "starting_structure": "a calculated one from the Alexandria database"}, "values": {"plasma_frequency_eV": 4.26, "rms_fermi_velocity_1e5_m_per_s": 3.31, "resistivity_times_mean_free_path_1e-16_ohm_m2": 10.6, "lowest_plasma_frequency_eV": 4.16, "highest_plasma_frequency_eV": 4.45, "resistivity_times_mean_free_path_along_best_axis_1e-16_ohm_m2": 9.56, "resistivity_times_mean_free_path_along_worst_axis_1e-16_ohm_m2": 11.8}, "ground_state": {"method": "r²SCAN", "program": "dft", "energy_above_hull_meV_per_atom": 15, "magnetic_order": "none"}, "notes_on_the_results": {"notes": ["The plasma frequency is 4.45 eV along c, 4.17 along a and 4.16 along b, with a root mean square of 4.26. On their own k-mesh, these sums have 0.93 states per eV and atom at the Fermi level.", "The resistivity times λ is 9.56 × 10⁻¹⁶ Ω m² along c, 10.6 along a and 11.8 along b, with a harmonic mean of 10.6."]}, "run_times": {"this_property": ["r²SCAN single point with band energies, 28 runs (16 atoms, 192 k-points): from 24 s (bands at 60 k-points) to 2.8 min (bands at 566 k-points) on 16 vCPUs, summing to 37 min.", "BoltzTraP2, band interpolation and Boltzmann transport, 5 runs (16 atoms, 17 bands): from 9 s (60 irreducible k-points) to 58 s (2,661 irreducible k-points) on 4 vCPUs (Intel Xeon), summing to 1.7 min.", "BoltzTraP2, band interpolation and Boltzmann transport (16 atoms, 17 bands, 7,356 irreducible k-points): 3.7 min on 32 vCPUs (AMD EPYC).", "Together these used 12 vCPU-hours."]}}